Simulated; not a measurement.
{"formula": "ErPdBi", "space_group": "F-43m", "property": "relaxed structure and ground state", "method": {"name": "r²SCAN", "program": "our DFT code", "spin_orbit_shift_from": {"band gap": "r²SCAN+SOC in VASP"}, "in_general": "The crystal is relaxed with density functional theory in our DFT code, a plane-wave PAW code, using r²SCAN, a meta-GGA functional, with spin. DFT starts from a learned potential's guess (PET-MAD or PET-OMat) where that lies near the starting structure, and from the starting structure too where the guess goes far. A few collinear magnetic orders are tried wherever a moment survives, and the relaxation keeps the starting symmetry unless such an order lowers it. All this is at 0 K, for perfectly ordered crystals, without zero-point energy, spin–orbit coupling, a Hubbard U or long-range dispersion forces.", "caveats": ["Holding 4f in the core leaves false steps in formation energy. Beyond La's own error against measurement, our sesquioxides in plain r²SCAN are bound too weakly by 0.4 eV for each Pr, 0.25 for Nd and 0.1 for Sm, and too strongly by up to 0.1 for Tb to Er and 0.2 for Tm.", "The steps are smaller in alloys. The energy above competing phases mostly cancels these steps. A frozen 4f shell overstates the lanthanides' contraction. In our r²SCAN tests against measured cells, insulators' volumes were typically 2% too large with Pr or Nd and 1 to 2% too small with Dy to Tm, against 0.5% too large with Y, La or Lu.", "Our PAW files hold the 4f electrons of Er in the core, as those of a trivalent ion, so its 4f moments and levels are left out unless a method treats that shell by name."]}, "notes": ["Er is calculated as trivalent, with its 4f electrons held in the core, so their moment and levels are left out. Its PAW file is pslibrary's, regenerated by Quantum ESPRESSO 7.5's atomic code with an added f projector that was set by agreement with VASP.", "Holding 4f in the core leaves false steps in formation energy. Beyond La's own error against measurement, our sesquioxides in plain r²SCAN are bound too weakly by 0.4 eV for each Pr, 0.25 for Nd and 0.1 for Sm, and too strongly by up to 0.1 for Tb to Er and 0.2 for Tm. Gd's and Lu's, with 4f in the valence, are 0.15 and 0.2 too weak on that scale. The steps are smaller in alloys. The energy above competing phases mostly cancels these steps. A frozen 4f shell overstates the lanthanides' contraction. In our r²SCAN tests against measured cells, insulators' volumes were typically 2% too large with Pr or Nd and 1 to 2% too small with Dy to Tm, against 0.5% too large with Y, La or Lu."], "values": {"volume_Å3_per_atom": 24.33, "density_g_per_cm3": 10.98, "band_gap_eV": 0.0, "band_gap_with_spin_orbit_eV": 0.0, "magnetic_order_without_4f_moments": "none"}, "structure": {"cell": {"a": 6.634}, "sites": [["Er", "4a", 0, 0, 0], ["Pd", "4c", 0.25, 0.25, 0.25], ["Bi", "4b", 0.5, 0.5, 0.5]], "relaxed_in": "r²SCAN", "starting_structure": "a calculated one from the Materials Project", "before_relaxation": {"space_group": "F-43m", "cell": {"a": 6.642}, "sites": [["Er", "4a", 0, 0, 0], ["Pd", "4c", 0.25, 0.25, 0.25], ["Bi", "4b", 0.5, 0.5, 0.5]]}}, "notes_on_the_results": {"notes": ["Relaxed ErPdBi: space group F-43m, 3 atoms in the primitive cell, 24.33 Å³ per atom, 10.98 g/cm³", "Neighbours: Er has 4 Pd at 2.87 Å and 6 Bi at 3.32 Å. Pd has 4 Er at 2.87 Å and 4 Bi at 2.87 Å. Bi has 4 Pd at 2.87 Å and 6 Er at 3.32 Å.", "Formation energy: −1.047 eV per atom, from hcp Er (space group P6_3/mmc; taken without spin, though weak 5d moments would lower it by about 20 meV per atom), fcc Pd (space group Fm-3m, ferromagnetic in r²SCAN, unlike the real metal; the moments lower it by about 10 meV per atom) and rhombohedral Bi (space group R-3m).", "Magnetism: no moments. No lower state came from starting with parallel spins. Er's 4f moment is left out, since its 4f electrons are held in the core.", "Band gap (r²SCAN): none, or under 0.05 eV, as the valence and conduction bands touch or nearly do. They are at most 0.01 eV apart, and the search goes no further. The density of states at the Fermi level, averaged over about 0.1 eV, is under 0.02 per eV per atom.", "Band gap in VASP's r²SCAN, with spin–orbit coupling: none, as the valence and conduction bands touch. Without it there is none, as they touch. The coupling raises the density of states at the Fermi level by 0.01 per eV per atom, which would take the value in our DFT code's r²SCAN to 0.02.", "In VASP's r²SCAN the coupling raises the formation energy by 0.035 eV per atom, which would take the value in our DFT code's r²SCAN to −1.012."]}, "run_times": {"this_calculation": ["The learned potential PET-OMat, first guess at the structure, which DFT may not use (3 atoms): 15 s on 4 vCPUs (AMD EPYC).", "Our DFT code, r²SCAN single point, 4 runs (3 atoms): from 5 s (432 k-points, light settings) to 6 s (432 k-points, spin-polarised, light settings) on 4 vCPUs (Intel Xeon), summing to 23 s.", "Our DFT code, r²SCAN relaxation, 2 runs (3 atoms): 7 s (8×8×8 k-mesh, 4 steps) and 17 s (14×14×14 k-mesh, 5 steps) on 4 vCPUs (Intel Xeon).", "Our DFT code, r²SCAN single point with band energies, 3 runs (3 atoms, 9×9×9 k-mesh): from 8 s (bands at 2 k-points) to 13 s (bands at 332 k-points) on 4 vCPUs (Intel Xeon), summing to 31 s."]}}